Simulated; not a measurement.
{"formula": "BaCaRu2Ge2", "space_group": "P4mm", "property": "Bader charges", "method": {"name": "r²SCAN, with Bader's analysis of the density", "program": "our DFT code", "known_error": "In our tests on over 100 crystals, our DFT code's and VASP's mean charges of an element differed by 0.01 e in the median, and by about 0.3 e at most, in perchlorates, where our DFT code's match a calculation with all the electrons."}, "notes": ["A Bader charge is not an oxidation state: in a salt it's usually smaller, and in an alloy it also counts how the atoms share the space.", "Our own script averages the atoms' charges, and gives any maximum of the density on a bond between two like atoms of a non-metal or metalloid to those atoms.", "Electrons between the atoms, as in an electride, count as an atom's unless the density has a maximum there."], "values": {"mean_charges_e": {"Ba": 1.13, "Ca": 1.31, "Ru": -0.64, "Ge": -0.58}, "mean_basin_volumes_Å3": {"Ba": 30.9, "Ca": 17.0, "Ru": 20.1, "Ge": 26.8}}, "structure": {"cell": {"a": 4.379, "c": 7.388}, "sites": [["Ba", "1a", 0, 0, 0], ["Ca", "1b", 0.5, 0.5, 0.388], ["Ru", "2c", 0.5, 0, 0.6609], ["Ge", "1a", 0, 0, 0.507], ["Ge", "1b", 0.5, 0.5, 0.8218]], "relaxed_in": "r²SCAN", "starting_structure": "a calculated one from the Open Quantum Materials Database"}, "ground_state": {"method": "r²SCAN", "program": "our DFT code", "energy_above_hull_meV_per_atom": 21, "magnetic_order": "none"}, "run_times": {"this_property": ["Our DFT code, r²SCAN single point with Bader charges (6 atoms, 640 k-points): 28 s on 4 vCPUs (AMD EPYC)."]}}